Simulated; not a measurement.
{"formula": "TaCuZn2", "space_group": "P4/mmm", "property": "relaxed structure and formation energy", "method": {"name": "r²SCAN", "program": "dft", "known_error": "On alloys and other crystals with few anions or none in our tests, it missed measured formation enthalpies by 0.05 eV per atom and volumes by 1.5% on average. Its competing phases and elements may have used any of our builds. Put on one zero, their energies agreed within 0.13 meV per atom in nine of ten, but about one magnetic run in fifty ended in another state."}, "notes": ["A learned potential took the relaxation's first steps, and DFT finished it. No distortion of lower symmetry was looked for, except any that an order of spins or orbitals brings, so the crystal may be unstable against one.", "The values with spin–orbit coupling rest on a further run, with no atom moved. All the others leave it out.", "The hull is built from a list of measured and predicted phases of these elements, in the same method. Most of those were relaxed by a learned potential and then loosely by DFT, which in a few left the potential's cell as it was.", "In our tests the cohesive energies of 22 transition metals missed by 0.4 eV per atom on average, and a compound carries its elements' errors in proportion.", "The states at the Fermi level are averaged over about 0.1 eV.", "The formation energy is relative to bcc Ta, fcc Cu and hcp Zn.", "Our list of phases has no other structure of this formula, so none was compared."], "structure": {"cell": {"a": 2.81, "c": 7.142}, "sites": [["Ta", "1a", 0, 0, 0], ["Cu", "1b", 0, 0, 0.5], ["Zn", "2h", 0.5, 0.5, 0.2796]], "relaxed_in": "r²SCAN", "before_relaxation": {"source": "a calculated one from the Alexandria database", "space_group": "P4/mmm", "cell": {"a": 2.843, "c": 7.234}, "sites": [["Ta", "1a", 0, 0, 0], ["Cu", "1b", 0, 0, 0.5], ["Zn", "2h", 0.5, 0.5, 0.2766]]}}, "values": {"formation_energy_eV_per_atom": -0.08, "energy_above_hull_meV_per_atom": 51, "cohesive_energy_eV_per_atom": 3.78, "band_gap_eV": 0.0, "states_at_fermi_level_per_eV_per_atom": 0.34, "unenhanced_sommerfeld_coefficient_mJ_per_K2_per_mol_of_atoms": 0.81, "density_g_per_cm3": 11.05, "volume_Å3_per_atom": 14.1, "magnetic_order": "none", "formation_energy_with_spin_orbit_eV_per_atom": -0.079, "band_gap_with_spin_orbit_eV": 0.0, "states_at_fermi_level_with_spin_orbit_per_eV_per_atom": 0.34, "dimensions_of_bonding": 3, "is_polar": false, "nearest_neighbours_Å": {"Cu–Zn": 2.53, "Ta–Ta": 2.81}, "neighbours": {"Ta": "4 Ta at 2.81 Å and 8 Zn at 2.82 Å [cuboctahedron]", "Cu": "8 Zn at 2.53 Å and 4 Cu at 2.81 Å [cuboctahedron]", "Zn": "4 Cu at 2.53 Å, 4 Zn at 2.81 Å and 4 Ta at 2.82 Å"}, "shortest_distances_of_other_pairs_Å": {"Ta–Cu": 3.57}, "lowest_mixture_of_other_formulas": [{"formula": "Ta6Zn7", "space_group": "R-3m", "share_of_atoms": 0.542, "formation_energy_eV_per_atom": -0.154, "structure_is_from": "the Materials Project"}, {"formula": "Cu5Zn8", "space_group": "I-43m", "share_of_atoms": 0.257, "formation_energy_eV_per_atom": -0.126, "structure_is_from": "the Materials Project"}, {"formula": "Cu3Zn", "space_group": "Pm-3m", "share_of_atoms": 0.202, "formation_energy_eV_per_atom": -0.076, "structure_is_by_analogy": true}], "energy_above_that_mixture_meV_per_atom": 51}, "notes_on_the_results": {"notes": ["No lower state came from starting with parallel or opposed spins."]}, "run_times": {"relaxation_and_ground_state": ["The learned potential PET-MAD, first guess at the structure, which DFT may not use (4 atoms): 12 s on 4 vCPUs (Intel Xeon).", "r²SCAN single point, 11 runs: from 5 s (4 atoms, 800 k-points, light settings) to 14 s (8 atoms, 400 k-points, spin-polarised, light settings) on 4 vCPUs, summing to 90 s.", "r²SCAN relaxation (4 atoms, 648 k-points, 6 steps): 11 s on 4 vCPUs (Intel Xeon).", "r²SCAN relaxation (4 atoms, 3,888 k-points, 5 steps): 19 s on 16 vCPUs (Intel Xeon).", "r²SCAN single point with band energies (4 atoms, 768 k-points, bands at 333 k-points): 10 s on 4 vCPUs (Intel Xeon).", "r²SCAN single point with density of states (4 atoms, 3,200 k-points): 23 s on 4 vCPUs (Intel Xeon).", "r²SCAN+SOC single point with density of states (4 atoms, 3,200 k-points): 18 s on 16 vCPUs (AMD EPYC).", "Together these used 20 vCPU-minutes."]}}